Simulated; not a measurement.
{"defect": "Ga in place of Al", "place": "0.3 Å into the amorphous InGaZnO₄ from interface 1, amorphous InGaZnO₄ under amorphous Al₂O₃", "stack": "amorphous Al₂O₃ on amorphous InGaZnO₄", "series": ["Ga on the Al site of amorphous Al₂O₃ in a stack of amorphous Al₂O₃ on amorphous InGaZnO₄, by its depth at interface 1, amorphous InGaZnO₄ under amorphous Al₂O₃"], "model": "The clean cell has 270 atoms and is 11.0 × 11.0 Å in the plane. It repeats 14 Å of amorphous InGaZnO₄ and 11 Å of amorphous Al₂O₃, with no vacuum. The periodic stack has 14 Å of amorphous InGaZnO₄ and 11 Å of amorphous Al₂O₃, with two abrupt interfaces and no hydrogen. Both glasses were melted and quenched together, with walls to keep their cations from mixing, on the learned potential NEP89, and then annealed on the learned potential PET-MAD, while a restraint kept the layers from polarising along the normal. This one was chosen from 8 that r²SCAN relaxed, by their energies, gaps, built-in fields and odd coordinations. r²SCAN aged it by keeping whichever of 630 local disturbances lowered it, and relaxed its atoms and its period at a fixed area. The disorder of so small a cell leaves a built-in field of about 0.4 V/nm in the amorphous InGaZnO₄, in r²SCAN. It is one model of many possible local structures.", "method": "Plane-wave PAW DFT in our DFT code, with waves that fade out about a cutoff of 510 eV and end at 561, the one k-point (¼, ¼, ¼) and 0.01 eV of Gaussian smearing. The meta-GGA r²SCAN and the screened hybrid HSE06 each relaxed all the atoms, at a fixed lattice. The learned potential PET-MAD, which knows no charge, relaxed 48 starts near this site and proposed 15 forms. Rough neutral single points, and then the relaxed states' orbitals, suggested which charges could be stable with the Fermi level between about 0.0 and 4.2 eV on HSE06's scale below. No charge past ±4 was tried, nor past ±2 in a cell that differs from the clean one only by an O atom or an added H. r²SCAN relaxed the likeliest forms, and some that were built by rule, with the charge 0 or −1. In each charge that it held, it also relaxed any new form among the lowest two that another learned potential found from those forms and 32 or more distortions. That search had two rounds, whose starts and forms are counted together, repeats included. The second had more and other distortions, and handed up to twice as many forms to r²SCAN. HSE06 relaxed the lowest of them and further starts, with the charge 0 or −1. Each charge's lowest state was then solved again, in every functional, with a free spin and a search for lower electronic states. A charge counts only if it stays at the defect. Its periodic images are removed by this study's own solution of Komsa and Pasquarello's model, with a Gaussian charge and a fitted dipole between layers of calculated permittivity, lined up at the far atoms. As a check, HSE06 relaxed each state again in a cell of twice the area, without that search. A layer's band edges are calculated apart, in the same functional on a k-mesh, and lined up by the potential at its inner atoms. They are the bulk material's, and lack a thin layer's confinement, though a monolayer's are those of the lone sheet. A crystal's have r²SCAN's shift from spin–orbit coupling, which nothing else has, and a glass's lie in the tails of its bands. No energy has vibrations or temperature.", "known_errors": "Against 10 measured levels of dangling bonds at Si and SiC under SiO₂, HSE06 was 0.58 eV off on average (28% of the gap). That failed our check, as it did no better between like cases than predicting no change. On Si its +1/0 levels were on average 0.31 eV too low (28%), and its 0/−1 levels 0.13 eV too high (12%). On SiC those of a C adatom over a second-layer C, which may not be the measured centre, were 2.01 eV too high (62%). Against 46 measured levels of main-group defects in bulk crystals, placed in the middle of such stacks' channels, HSE06 gave a value for 43, and was 0.13 eV off on average (7% of the gap). That missed our marks, but beat predicting no change between like cases. Against 24 measured levels of transition metals placed likewise, HSE06 was 0.18 eV off on average (13% of the gap). That passed our check. Against 9 measured levels in insulators, which are less surely assigned, HSE06 gave a value for 7, and was 0.54 eV off on average (8% of the insulator's calculated gap), mostly too low. That missed our marks, but beat predicting no change between like cases. Against 36 measured valence offsets at insulators, HSE06 was 0.73 eV off on average (36% of their size), mostly too low. That missed our marks, but beat predicting no change between like cases. HSE06's isotropic hyperfine couplings were a median of 22% from 9 measured ones. That missed our marks, but beat predicting no change between like cases. This stack's HSE06 barrier for holes from amorphous InGaZnO₄ into amorphous Al₂O₃, as a mean over its interfaces, is 1.21 eV (127%) under one laboratory's measurement, and has the opposite sign, so which side's band edge is the higher is probably wrong here. A 4×4 k-mesh moved r²SCAN's formation energies of seven defects by up to 0.03 eV (about 1%) in a stack on Si that is 12 Å wide, and a Si vacancy's by 0.18 eV (about 5%) in one of 11 Å. The search for forms had one round unless the method says two, and it can miss a lower one, above all in a glass. After one round, a harder search put some charge over 0.1 eV lower in r²SCAN in 18 of 70 random defects, by 0.55 eV on average (19% of those formation energies) and up to 1.3. After two, a third round did so in 8 of 50 others, by 0.47 eV on average (23% of those formation energies) and up to 1.0. A state with fewer than two unpaired electrons had our DFT code's light search for lower electronic states, and its standard one lowered none of 180 such states. In 139 defects, VASP's r²SCAN levels on the same structures differed by 0.02 eV on average (0.8% of the first layer's HSE06 gap).", "notes": ["None of the other charges that were tried gave HSE06 a deep level in that range. This cell can't show a shallow level.", "In HSE06 the valence band of amorphous Al₂O₃ reaches into the gap of amorphous InGaZnO₄, to 0.39 eV, so a level or a Fermi level under that lies in that band."], "conventions": "Edges, levels and orbitals count from each functional's own valence edge of amorphous InGaZnO₄, where that layer comes nearest to the defect. A formation energy has the Fermi level there, and exchanges atoms with α-Ga and fcc Al. A solid element has its r²SCAN structure, a dense k-mesh, and no spin unless it's Cr, Mn, Fe, Co or Ni. A hybrid's energy for a metal is a doubtful zero, as the program often warned there of an unstable state, and its search lowered Co and Ni by 0.1 to 0.3 eV an atom. Atoms keep their numbers in the clean stack. The near atoms' places count from the defect's centre, with z across the layers. Each is at its periodic image nearest that, so a bond may cross the cell's edge. An IAO charge is an atom's charge in our DFT code's intrinsic atomic orbitals.", "the_site_in_the_clean_stack_in_HSE06": {"atoms": [{"atom": "Al149", "bonds_angstrom": ["O 1.748", "O 1.766", "O 1.807", "O 1.815", "O 2.184"], "iao_charge": 1.29}]}, "band_edges_eV": {"HSE06": {"amorphous InGaZnO₄": {"valence": 0.0, "conduction": 2.62}, "amorphous Al₂O₃": {"valence": 0.39, "conduction": 5.83}}, "HISS": {"amorphous InGaZnO₄": {"valence": 0.0, "conduction": 3.55}, "amorphous Al₂O₃": {"valence": 0.32, "conduction": 6.83}}, "TASK": {"amorphous InGaZnO₄": {"valence": 0.0, "conduction": 2.47}, "amorphous Al₂O₃": {"valence": 0.29, "conduction": 6.41}}, "r²SCAN": {"amorphous InGaZnO₄": {"valence": 0.0, "conduction": 1.51}, "amorphous Al₂O₃": {"valence": 0.36, "conduction": 4.73}}}, "lowest held charges as the Fermi level rises through the gap of amorphous InGaZnO₄": {"HSE06": ["0"], "HISS": ["0"], "TASK": ["0"], "r²SCAN": ["0"]}, "charge_states": [{"charge": "0", "formation_energy_eV": {"HSE06": 2.99, "HISS": 3.12, "r²SCAN": 3.05}, "in_HSE06": {"net_spin_moment_mu_B": 0, "atoms": [{"atom": "Ga271", "bonds_angstrom": {"O105": 1.805, "O204": 1.825, "O130": 1.854, "O134": 1.854}, "bond_angles_degrees": [88.2, 97.2, 108.4, 116.4, 120.4, 123.9], "iao_charge": 1.12}], "new_bonds_angstrom": {"O82–Al176": 2.15, "O105–Ga271": 1.8, "O130–Ga271": 1.85, "O134–Ga271": 1.85, "O204–Ga271": 1.82}, "largest_move_of_a_host_atom_angstrom": {"within 5 Å": 0.27, "beyond": 0.08}, "included_correction_for_periodic_images_eV": 0.0, "near_atoms_angstrom": {"Ga271": [0.0, 0.0, 0.0], "O105": [0.59, 1.67, -0.34], "O204": [1.09, -1.39, 0.45], "O130": [-0.01, -0.3, -1.83], "O134": [-1.56, -0.14, 0.99], "O82": [0.72, 0.27, 2.49], "Ga8": [1.0, -2.7, -0.8], "In40": [1.26, 1.37, -2.36], "Al172": [1.41, -1.46, 2.23], "Al171": [-1.15, -0.43, 2.8], "In31": [-1.81, -1.16, -2.2], "O117": [-0.83, -2.83, -1.06], "Al169": [0.66, 2.99, 0.74], "O246": [2.86, 0.29, -1.41], "O112": [-2.83, 0.53, -1.49], "Al179": [-3.25, 0.07, 0.17], "O229": [-0.46, -2.11, 2.51]}}, "change of HSE06's formation energy in a cell of twice the area, eV": 0.0, "higher_forms_without_the_electronic_search": {"r²SCAN": [{"eV_higher": 0.41, "net_spin_moment_mu_B": 0, "new_bonds_angstrom": {"Ga14–O115": 1.95, "In25–O134": 2.28, "In39–O117": 2.24, "O82–Ga271": 1.96, "O105–Al182": 1.8, "O105–Ga271": 1.86, "O130–Ga271": 1.85, "O134–Ga271": 1.94, "O204–Ga271": 1.94}, "broken_bonds_angstrom": {"Ga14–O138": 2.78, "In25–O117": 2.66, "In39–O72": 3.08, "In40–O105": 3.66, "O82–Al171": 2.37, "O115–Al182": 2.81}}]}}], "to_add_to_HSE06's_formation_energies_eV": {"with Al from amorphous Al₂O₃ that is in equilibrium with the element O": -7.49}, "charges_tried_and_not_held": {"HSE06": {"−1": "an electron lay in the stack's own empty states, wholly or in part"}, "r²SCAN": {"−1": "an electron lay in the stack's own empty states, wholly or in part"}}, "agreement_of_the_functionals": {"formation_energies_of_one_sign": "1 of 1"}, "run_times": ["r²SCAN relaxation in our DFT code, 5 runs (270 atoms): 71 to 477 s each on 16 vCPUs (AMD EPYC, Intel Xeon, Intel Xeon 6975P-C).", "search of the defect's forms with the learned potential PET-MAD, 2 runs (270 atoms): 196 to 236 s each on 16 vCPUs (Intel Xeon).", "r²SCAN single point with a search for lower states in our DFT code (270 atoms): 135 s on 16 vCPUs (AMD EPYC).", "r²SCAN rough single points on the proposed forms in our DFT code, 3 runs (270 atoms): 108 to 148 s each on 16 vCPUs (AMD EPYC, Intel Xeon, Intel Xeon 6975P-C).", "relaxations with a learned potential, and not DFT, 2 runs (270 atoms): 7 to 18 s each on one shared H100.", "r²SCAN single point with a search for lower states in our DFT code (270 atoms): 13 s on one H100.", "HSE06 relaxation in our DFT code (270 atoms): 19 s on one H200.", "HSE06 single point with a search for lower states in our DFT code (270 atoms): 35 s on one H200.", "HSE06 relaxation in our DFT code (270 atoms): 684 s on 16 vCPUs (AMD EPYC 9755).", "HSE06 relaxation in our DFT code (270 atoms): 596 s on 32 vCPUs (AMD EPYC).", "HSE06 single point with a search for lower states in our DFT code (270 atoms): 1,349 s on 32 vCPUs (AMD EPYC 9755).", "HISS single point with a search for lower states in our DFT code (270 atoms): 1,540 s on 32 vCPUs (AMD EPYC).", "HISS single point with a search for lower states in our DFT code (270 atoms): 63 s on one H100.", "TASK single point with a search for lower states in our DFT code, 2 runs (270 atoms): 129 to 233 s each on 16 vCPUs (AMD EPYC, Intel Xeon).", "HSE06 relaxation in our DFT code, 2 runs (540 atoms): 555 to 557 s each on 60 vCPUs (AMD EPYC, Intel Xeon)."]}